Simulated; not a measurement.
{"formula": "Cs2Ce2USe6", "space_group": "C2/m", "property": "relaxed structure and formation energy", "method": {"name": "r²SCAN+rVV10", "program": "dft", "known_error": "On compounds of Pa to Cm in our tests, with or without rVV10, it missed over 50 measured formation enthalpies by 0.07 to 0.08 eV per atom and 147 volumes by 2.2% on average. Its competing phases and elements may have used any of our builds. Put on one zero, their energies agreed within 0.13 meV per atom in nine of ten, but about one magnetic run in fifty ended in another state."}, "notes": ["A learned potential took the relaxation's first steps, and DFT finished it. No distortion of lower symmetry was looked for, except any that an order of spins or orbitals brings, so the crystal may be unstable against one.", "The values with spin–orbit coupling rest on a further run, with no atom moved and the spins started along c. All the others leave it out. With Pa to Cm we haven't tested the coupling's effect on the formation energy against measurement, and it can differ much between functionals and between programs.", "The hull is built from a list of measured and predicted phases of these elements, in the same method. Most of those were relaxed by a learned potential and then loosely by DFT, which in a few left the potential's cell as it was.", "In our tests the cohesive energies of Th to Cm missed by up to 1 eV per atom.", "A label such as Se1 counts that element's sites, in the structure's order.", "The formation energy is relative to bcc Cs, fcc Ce, α-U and trigonal Se.", "Our list of phases has no other structure of this formula, so none was compared.", "r²SCAN leaves the 4f electron of trivalent Ce at the Fermi level, which can make an insulator a metal. A partly filled 4f shell has several states in r²SCAN, and a calculation can end in one that is up to 0.1 eV per atom above the lowest.", "A partly filled 5f shell has several states in r²SCAN, and a calculation can end in one that is up to 0.1 eV per atom above the lowest, with another gap and another ranking of the magnetic orders.", "The moments on uranium are the spins alone, without the orbital moment, which opposes the spin and is usually as large or larger. The real moments on uranium, and their order, may be quite different, or they may vanish.", "Uranium has no stable isotope, so this crystal is radioactive.", "Its gap is called direct or indirect in the zone of the magnetic cell, which is twice as large as the crystal's primitive cell and folds its bands. r²SCAN puts the filled 5f levels of uranium too high and the empty ones too low, so the real gap may be much wider than r²SCAN's.", "r²SCAN+rVV10 can choose the wrong magnetic order, or give one to a crystal that really has none.", "The moment on Ce is the spin alone, without the orbital moment, which opposes the spin and is usually larger."], "caution": "Some of these results are doubtful; see the notes after them.", "structure": {"cell": {"a": 7.481, "b": 12.929, "c": 8.8, "beta": 106.9}, "sites": [["Cs", "4g", 0, 0.1703, 0], ["Ce", "4h", 0, 0.3336, 0.5], ["U", "2c", 0, 0, 0.5], ["Se", "4i", 0.2554, 0, 0.3146], ["Se", "8j", 0.2234, 0.1608, 0.6857]], "relaxed_in": "r²SCAN+rVV10", "before_relaxation": {"source": "a calculated one from the Alexandria database", "space_group": "C2/m", "cell": {"a": 7.477, "b": 12.897, "c": 8.917, "beta": 106.44}, "sites": [["Cs", "4g", 0, 0.1688, 0], ["Ce", "4h", 0, 0.3338, 0.5], ["U", "2c", 0, 0, 0.5], ["Se", "4i", 0.261, 0, 0.3175], ["Se", "8j", 0.2235, 0.1626, 0.6824]]}}, "values": {"formation_energy_eV_per_atom": -1.882, "energy_above_hull_meV_per_atom": 17, "cohesive_energy_eV_per_atom": 4.83, "band_gap_eV": 0.33, "gap_is_direct": true, "least_direct_gap_eV": 0.33, "density_g_per_cm3": 5.13, "volume_Å3_per_atom": 37.02, "magnetic_order": "antiferromagnetic", "kind_of_order_is_decided_in_this_method": true, "net_moment_μB_per_formula_unit": 0.0, "formation_energy_with_spin_orbit_eV_per_atom": -1.882, "band_gap_with_spin_orbit_eV": 0.34, "dimensions_of_bonding": 3, "is_polar": false, "nearest_neighbours_Å": {"U–Se": 2.85, "Ce–Se": 2.98, "Cs–Se": 3.62}, "neighbours": {"Cs": "6 Se (2 at 3.62, 2 at 3.63 and 2 at 3.66 Å)", "Ce": "6 Se (4 at 2.98 and 2 at 2.99 Å) [CeSe₆ octahedron, angles 82 to 95°]", "U": "6 Se (2 at 2.85 and 4 at 2.86 Å) [USe₆ octahedron, angles 87 to 93°]", "Se1": "1 U at 2.85 Å, 2 Ce at 2.98 Å and 2 Cs at 3.62 Å", "Se2": "1 U at 2.86 Å, 2 Ce at 2.98 and 2.99 Å and 2 Cs at 3.63 and 3.66 Å"}, "lowest_mixture_of_other_formulas": [{"formula": "CsCeSe2", "space_group": "R-3m", "share_of_atoms": 0.485, "formation_energy_eV_per_atom": -2.023, "structure_is_by_analogy": true}, {"formula": "Cs2U2Se5", "space_group": "Cmce", "share_of_atoms": 0.273, "formation_energy_eV_per_atom": -1.59, "structure_is_from": "Alexandria"}, {"formula": "Ce2USe5", "space_group": "Pnma", "share_of_atoms": 0.242, "formation_energy_eV_per_atom": -1.998, "structure_is_from": "the Materials Project"}], "energy_above_that_mixture_meV_per_atom": 17}, "notes_on_the_results": {"notes": ["Through its 6 Se, Ce shares edges with 3 Ce and 3 U. Through its 6 Se, U shares edges with 6 Ce. That count leaves out Cs.", "The relaxed crystal is itself among the listed phases, one from Alexandria.", "In its magnetic order, a distortion strains the crystal by up to 0.3%, which is averaged out in the structure that is given.", "Spin–orbit coupling changes the gap by at most a third, and on average narrows the direct gaps by under a third of the least one, so the bands are taken not to be inverted by it. Its band edges weren't searched for again with spin–orbit coupling, so its gap with that may be too wide."]}, "run_times": {"relaxation_and_ground_state": ["The learned potential PET-OMat, first guess at the structure, which DFT may not use (11 atoms): 12 s on 4 vCPUs (AMD EPYC).", "r²SCAN+rVV10 single point (11 atoms, 3×3×3 k-mesh, spin-polarised): 4.7 min on 4 vCPUs (Intel Xeon).", "r²SCAN+rVV10 single point, 12 runs (spin-polarised): from 51 s (11 atoms, 4×4×4 k-mesh, light settings) to 3.9 min (11 atoms, 48 k-points, light settings) on 16 vCPUs, summing to 26 min.", "r²SCAN+rVV10 relaxation, 3 runs (spin-polarised): from 2.9 min (11 atoms, 100 k-points, 2 steps) to 13 min (22 atoms, 24 k-points, 6 steps) on 16 vCPUs (Intel Xeon), summing to 24 min.", "r²SCAN+rVV10 relaxation (22 atoms, 60 k-points, spin-polarised, 2 steps): 58 min on 32 vCPUs (Intel Xeon).", "r²SCAN+rVV10 single point (11 atoms, 48 k-points, light settings): 22 s on 4 vCPUs (Intel Xeon).", "r²SCAN+rVV10 single point, 2 runs (22 atoms, 32 k-points, spin-polarised, light settings): 23 to 57 s each on 16 vCPUs.", "r²SCAN+rVV10 relaxation, with its SCF unconverged (22 atoms, 60 k-points, spin-polarised): 17 min on 16 vCPUs (Intel Xeon).", "r²SCAN+rVV10 single point with band energies, 3 runs (22 atoms, spin-polarised): from 57 s (18 k-points, bands at 13 k-points) to 4.8 min (60 k-points, bands at 22 k-points) on 16 vCPUs, summing to 7.5 min.", "r²SCAN+rVV10+SOC single point with band energies (22 atoms, 18 k-points, bands at 13 k-points): 5.0 min on 16 vCPUs (Intel Xeon).", "Together these used 53 vCPU-hours."]}}